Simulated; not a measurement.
{"formula": "In4I3Cl", "space_group": "Cmmm", "property": "effective masses", "method": {"name": "r²SCAN+rVV10 without spin–orbit coupling or phonons, as the bare bands' conductivity masses, averaged over each edge's carriers at 300 K", "program": "The DFT code and BoltzTraP2 26.3.1", "known_error": "In our tests against HSE06 with spin–orbit coupling, r²SCAN's mean masses were 8% off for the electrons of 12 semiconductors and 13% off for the holes of nine, which were mostly too light."}, "notes": ["A carrier's mass is the harmonic mean over directions.", "The distance to the next band is the least at one k-point, among the states within 0.1 eV of the edge.", "Spin–orbit coupling on its heavy atoms can change the masses markedly.", "Coordinates of k are in the reciprocal axes of the conventional cell."], "caution": "The crystal's structure or ground state is in some doubt; see the notes after the results.", "structure": {"cell": {"a": 9.399, "b": 13.495, "c": 4.835}, "sites": [["In", "4g", 0.2304, 0, 0], ["In", "4j", 0, 0.235, 0.5], ["I", "2c", 0.5, 0, 0.5], ["I", "4e", 0.25, 0.25, 0], ["Cl", "2d", 0, 0, 0.5]], "relaxed_in": "r²SCAN+rVV10", "starting_structure": "a calculated one from the Alexandria database"}, "values": {"electron_mass_mₑ": 0.3, "electron_masses_by_direction_mₑ": {"along a": 0.28, "along b": 0.31, "along c": 0.32}, "electron_density_of_states_mass_mₑ": 0.35, "effective_density_of_conduction_states_at_300_K_per_cm3": 5.1e+18, "conduction_bottom_at": "Γ", "distance_to_the_next_conduction_band_eV": 0.24, "hole_mass_mₑ": 0.24, "hole_masses_by_direction_mₑ": {"along a": 0.18, "along c": 0.22, "along b": 0.4}, "hole_density_of_states_mass_mₑ": 0.24, "effective_density_of_valence_states_at_300_K_per_cm3": 3e+18, "valence_top_at": "zone-boundary point k = (0, 1, 0.5)", "distance_to_the_next_valence_band_eV": 0.16}, "ground_state": {"method": "r²SCAN+rVV10", "program": "dft", "energy_above_hull_meV_per_atom": 82, "magnetic_order": "none"}, "notes_on_the_results": {"notes": ["The remaining notes are on the crystal's structure and ground state.", "At its size, the gap in r²SCAN+rVV10 is typically 20 to 40% too narrow, by our tests, and can be under half the real one."]}, "run_times": {"this_property": ["r²SCAN+rVV10 single point with band energies (8 atoms, 32 k-points, bands at 42 k-points): 8 s on 4 vCPUs (AMD EPYC).", "r²SCAN+rVV10 single point with band energies, 5 runs (8 atoms, 32 k-points): from 10 s (bands at 192 k-points) to 23 s (bands at 320 k-points) on 16 vCPUs (Intel Xeon), summing to 82 s.", "BoltzTraP2, band interpolation and Boltzmann transport (8 atoms, 4 bands, 516 irreducible k-points): 13 s on 4 vCPUs (AMD EPYC).", "Together these used 23 vCPU-minutes."]}}